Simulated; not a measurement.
{"formula": "Ag2NiGaF7", "space_group": "Imma", "property": "dielectric response", "method": {"name": "r²SCAN+U (U = 2.4 eV on Ni) finite displacements for the vibrations and the Born charges, by forces and Berry phases, and HSE06 perturbation theory for the electronic permittivity, at 0 K, in its magnetic order", "program": "dft", "known_error": "In our tests of this method on magnetic insulators in which HSE06 gave a value, most of them with a U, the electronic permittivity was typically 5% from the measured one (12 crystals, whose mean errors reached 10%), and the static one typically 7% (15, many measured at room temperature, whose mean errors reached 21%)."}, "notes": ["Perturbation theory here doesn't take r²SCAN with spin, so the electronic permittivity is HSE06's, on the same structure.", "The indices and the reflectance, at normal incidence, hold well below the gap and above the vibrations, and the polarisability is by Clausius and Mossotti's relation. A single permittivity is a mean over directions, and the single index and the reflectance follow from the mean electronic permittivity. The principal indices are listed lowest first, and the birefringence is their spread.", "Tensors have x along a and y in the plane of a and b, and a Born tensor is that of the atom at its site's listed position, with a row for each direction of the field. An element's sites are numbered in the structure's order.", "The listed frequencies are harmonic, at Γ and transverse, with each degenerate set given once, and a negative one is imaginary. Stability away from Γ wasn't calculated.", "The remaining notes are on the crystal's structure and ground state.", "In our tests on five chlorides and bromides, the gap in r²SCAN with a U was up to 1.5 eV too narrow. We have tested no fluoride, whose gap may be several eV too narrow.", "r²SCAN+U can choose the wrong magnetic order, or give one to a crystal that really has none."], "caution": "Some of these results are doubtful; see the notes after them.", "structure": {"cell": {"a": 7.264, "b": 10.22, "c": 7.688}, "sites": [["Ag", "4a", 0, 0, 0], ["Ag", "4c", 0.25, 0.25, 0.25], ["Ni", "4d", 0.25, 0.25, 0.75], ["Ga", "4b", 0, 0, 0.5], ["F", "4e", 0, 0.25, 0.8532], ["F", "8h", 0, 0.0906, 0.2832], ["F", "16j", 0.1892, 0.114, 0.5715]], "relaxed_in": "r²SCAN+U (U = 2.4 eV on Ni)", "starting_structure": "a calculated one from the Materials Cloud three-dimensional crystals database, as copied in the data set Massive Atomic Diversity"}, "values": {"static_permittivity": null, "electronic_permittivity": 2.48, "ionic_permittivity": null, "refractive_index": 1.57, "principal_refractive_indices": [1.57, 1.572, 1.582], "birefringence": 0.012, "reflectance_below_the_gap": 0.05, "electronic_polarisability_Å3_per_formula_unit": 11.3, "static_permittivity_tensor": null, "electronic_permittivity_tensor": [[2.5, 0, 0], [0, 2.47, 0], [0, 0, 2.46]], "born_charges_e": [{"site": "Ag1", "mean": 1.39, "tensor": [[1.43, 0, 0], [0, 1.31, 0.06], [0, 0.04, 1.43]]}, {"site": "Ag2", "mean": 1.37, "tensor": [[1.47, 0, -0.16], [0, 1.44, 0], [-0.16, 0, 1.2]]}, {"site": "Ni", "mean": 2.19, "tensor": [[2.14, 0, -0.04], [0, 2.17, 0], [-0.05, 0, 2.27]]}, {"site": "Ga", "mean": 3.16, "tensor": [[3.23, 0, 0], [0, 3.16, -0.21], [0, -0.18, 3.09]]}, {"site": "F1", "mean": -1.15, "tensor": [[-1.55, 0, 0], [0, -0.99, 0], [0, 0, -0.91]]}, {"site": "F2", "mean": -1.17, "tensor": [[-1.01, 0, 0], [0, -1.13, 0.17], [0, 0.18, -1.39]]}, {"site": "F3", "mean": -1.15, "tensor": [[-1.18, -0.26, -0.14], [-0.27, -1.21, -0.28], [-0.15, -0.28, -1.08]]}], "infrared_active_frequencies_cm-1": [-14, -11, 37, 46, 64, 65, 66, 79, 105, 105, 134, 136, 144, 166, 179, 189, 207, 216, 234, 237, 256, 265, 282, 292, 322, 322, 356, 360, 449, 455, 462, 517, 521, 551], "permittivity_that_each_adds": null, "other_optical_frequencies_cm-1": [15, 53, 65, 89, 135, 140, 140, 143, 161, 181, 187, 189, 214, 235, 237, 241, 300, 301, 308, 318, 360, 380, 392, 410, 423, 536, 542, 567, 589], "highest_polar_longitudinal_frequency_cm-1": 585}, "ground_state": {"method": "r²SCAN+U", "program": "dft", "energy_above_hull_meV_per_atom": 2, "magnetic_order": "antiferromagnetic"}, "notes_on_the_results": {"notes": ["The static permittivity is too unsure to count as a result. A polar vibration, at 14i cm⁻¹, is too near zero to tell whether the crystal would distort, since for such a vibration a real frequency under 20 cm⁻¹ can't be told from an imaginary one. From the electrons and the real vibrations alone, the static permittivity would be 6.41 along a, 10.2 along b and 7.63 along c, with a mean of 8.07.", "The lowest optical vibration's kinetic energy is 98% Ag, and the highest one's 100% F.", "By site, the lowest vibration's kinetic energy is 98% Ag2.", "The structure's symmetry forbids piezoelectricity.", "For comparison, the crystal was relaxed again and calculated wholly in PBEsol, with a U of 6.2 eV on Ni. Its volume there is 0.1% larger. That gives a mean electronic permittivity of 2.88 and no firm static one, with the lowest vibration at 23i cm⁻¹. That relaxation, and any run in PBEsol with phonons or Berry phases, count in this record's times, but not in its values."]}, "run_times": {"this_property": ["r²SCAN+U finite-difference Γ-point phonons with their ground state (22 atoms, 72 k-points, spin-polarised): 31 min on 16 vCPUs (AMD EPYC).", "r²SCAN+U single point with Berry-phase polarisation, 22 runs (22 atoms, 4×4×4 k-mesh, spin-polarised): 82 s to 2.2 min each on 16 vCPUs, summing to 40 min.", "HSE06 single point (22 atoms, 16 k-points, spin-polarised): 54 s on 16 vCPUs (AMD EPYC).", "HSE06 DFPT permittivity and Born charges with their ground state (22 atoms, 16 k-points, spin-polarised): 10 min on 32 vCPUs (AMD EPYC).", "PBEsol+U single point (22 atoms, 45 k-points, spin-polarised): 24 s on 4 vCPUs (AMD EPYC).", "PBEsol+U single point (22 atoms, 5×5×5 k-mesh, spin-polarised): 19 s on 16 vCPUs (AMD EPYC).", "PBEsol+U relaxation (22 atoms, 45 k-points, spin-polarised, 4 steps): 13 s on 16 vCPUs (Intel Xeon).", "PBEsol+U single point with band energies, 2 runs (22 atoms, 5×5×5 k-mesh, spin-polarised): 19 s (bands at 25 k-points) and 25 s (bands at 78 k-points) on 16 vCPUs (AMD EPYC).", "PBEsol+U DFPT Γ-point phonons, permittivity and Born charges with their ground state (22 atoms, 75 k-points, 144-point k-mesh for the field's response in a reduced basis, spin-polarised): 62 min on 16 vCPUs (AMD EPYC).", "Together these used 41 vCPU-hours."]}}